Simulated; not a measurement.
{"formula": "MgZrAu2", "space_group": "P4/mmm", "property": "orbital make-up of the electronic states", "method": {"name": "r²SCAN, with Löwdin's projections of the states", "program": "our DFT code", "known_error": "In our tests on 61 crystals, our DFT code and VASP agreed within 0.05 eV on a centre and 1 point on a share nine times in ten, but another choice of orbitals often changes a share by 10 to 60% of itself, and typically moves a centre by 0.1 eV, or by 0.3 for an early metal's d and 0.7 for a metal's p."}, "notes": ["Our DFT code projects the states on free atoms' orbitals, made orthogonal by Löwdin's method, and our own script averages over energy, so counts and shares are approximate.", "A shell's centre is the mean energy of the middle 80% of its filled states, over all its element's atoms, and its marks are the means around their 10% and 90% points. Its count includes its share of the bonds, so a formally empty shell has one too.", "Energies are from the Fermi level, and states are counted down to −12 eV, or −17 for Zr 4d. A shell may have gaps between its marks, so its centre is a mean and needn't be a level. Weight in a distant band can pull a mark far out, and the centre too.", "Densities of states are of both spins, and are converged to about 5%, except beside narrow peaks and in dips. Those at the Fermi level are averaged over about 0.1 eV, so beside a steep edge they take in its tail.", "The rest of the states lies in shells that aren't named, such as most elements' outer s, or in no orbital, as between the atoms. Most metals' empty p shells aren't projected on, so their neighbours' counts and shares take in part of that weight.", "These states are calculated without spin–orbit coupling, which would split Au 5d.", "The remaining notes are on the crystal's structure and ground state.", "r²SCAN can give a metal moments that are too large, or that the real one lacks, and can choose the wrong order."], "caution": "The crystal's structure or ground state is in some doubt; see the notes after the results.", "structure": {"cell": {"a": 3.209, "c": 7.237}, "sites": [["Mg", "1a", 0, 0, 0], ["Zr", "1b", 0, 0, 0.5], ["Au", "2h", 0.5, 0.5, 0.2361]], "relaxed_in": "r²SCAN", "starting_structure": "a calculated one from the Open Quantum Materials Database"}, "values": {"filled_shells": {"Zr 4d": {"electrons_per_atom": 3.2, "centre_eV": -2.36, "lower_mark_eV": -5.9, "upper_mark_eV": -0.3}, "Au 5d": {"electrons_per_atom": 9.7, "centre_eV": -5.14, "lower_mark_eV": -6.1, "upper_mark_eV": -3.9}}, "states_at_the_fermi_level_per_eV_per_atom": 0.48, "mean_states_per_eV_per_atom_in_ranges_from_the_fermi_level": {"−1.5 to 0 eV": 0.52, "−0.3 to 0 eV": 0.47, "0 to 0.3 eV": 0.55, "0 to 1.5 eV": 0.51}, "shares_at_the_fermi_level_percent": {"Zr 4d": 52, "Au 5d": 9, "the rest": 38}, "states_at_the_fermi_level_per_eV_per_atom_of_its_element": {"Zr 4d": 1.0, "Au 5d": 0.09}}, "ground_state": {"method": "r²SCAN", "program": "our DFT code", "energy_above_hull_meV_per_atom": 50, "magnetic_order": "ferromagnetic", "kind_of_order_is_decided_in_this_method": false}, "notes_on_the_results": {"notes": ["Within 1.5 eV of the Fermi level the density of states, per eV and atom and averaged over about 0.1 eV, is highest (0.62) at −0.90 eV. Within 1.5 eV of the Fermi level it is lowest (0.36) at the upper end of that range.", "The remaining notes are on the crystal's structure and ground state.", "The crystal lies 50 meV per atom above another structure of this formula, one from the Materials Project in space group Fm-3m.", "The magnetic order is undecided, since the lowest states are too close to rank with confidence."]}, "run_times": {"this_property": ["Our DFT code, r²SCAN single point with density of states (4 atoms, 605 k-points, 3,600-point k-mesh for the density of states, spin-polarised): 58 s on 4 vCPUs (Intel Xeon).", "Our DFT code, r²SCAN single point with density of states (4 atoms, 2,312 k-points, 3,600-point k-mesh for the density of states, spin-polarised): 22 s on 16 vCPUs (Intel Xeon).", "Together these used 9.7 vCPU-minutes."]}}